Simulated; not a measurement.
{"formula": "VSbS3", "space_group": "Pnma", "property": "orbital make-up of the electronic states", "method": {"name": "r²SCAN+rVV10, with Löwdin's projections of the states", "program": "our DFT code", "known_error": "In our tests on 61 crystals, our DFT code and VASP agreed within 0.05 eV on a centre and 1 point on a share nine times in ten, but another choice of orbitals often changes a share by 10 to 60% of itself, and typically moves a centre by 0.1 eV, or by 0.3 for an early metal's d and 0.7 for a metal's p."}, "notes": ["Our DFT code projects the states on free atoms' orbitals, made orthogonal by Löwdin's method, and our own script averages over energy, so counts and shares are approximate.", "A shell's centre is the mean energy of the middle 80% of its filled states, over all its element's atoms, and its marks are the means around their 10% and 90% points. Its count includes its share of the bonds, so a formally empty shell has one too.", "Energies are from the valence-band top, and states are counted down to −17 eV. A shell may have gaps between its marks, so its centre is a mean and needn't be a level. Weight in a distant band can pull a mark far out, and the centre too.", "The shares of the highest filled and the lowest empty state are means over any states that are degenerate with them. Those within 0.3 eV can differ, since a flatter band nearby can outweigh that state.", "The rest of the states lies in shells that aren't named, such as most elements' outer s, or in no orbital, as between the atoms. Most metals' empty p shells aren't projected on, so their neighbours' counts and shares take in part of that weight.", "These states are calculated without spin–orbit coupling, which would split Sb 5p.", "The remaining notes are on the crystal's structure and ground state.", "Without a U, the gap in r²SCAN+rVV10 of a compound with moments on an open d shell can be several times too narrow.", "r²SCAN+rVV10 can choose the wrong magnetic order, or give one to a crystal that really has none."], "values": {"filled_shells": {"V 3d": {"electrons_per_atom": 3.7, "centre_eV": -2.08, "lower_mark_eV": -5.7, "upper_mark_eV": -0.4}, "Sb 5s": {"electrons_per_atom": 1.8, "centre_eV": -8.96, "lower_mark_eV": -14.6, "upper_mark_eV": -2.4}, "Sb 5p": {"electrons_per_atom": 2.4, "centre_eV": null, "lower_mark_eV": null, "upper_mark_eV": -2.0}, "S 3p": {"electrons_per_atom": 4.6, "centre_eV": -3.56, "lower_mark_eV": -6.1, "upper_mark_eV": -1.7}}, "shares_within_0.3_eV_of_the_valence_band_top_percent": {"V 3d": 70, "S 3p": 21, "Sb 5p": 5, "Sb 5s": 1, "the rest": 3}, "shares_within_0.3_eV_of_the_conduction_band_bottom_percent": {"V 3d": 70, "S 3p": 22, "Sb 5p": 5, "the rest": 3}, "shares_of_the_highest_filled_state_percent": {"V 3d": 51, "S 3p": 35, "Sb 5p": 7, "Sb 5s": 4, "the rest": 3}, "shares_of_the_lowest_empty_state_percent": {"V 3d": 65, "S 3p": 20, "Sb 5p": 9, "the rest": 7}, "other_spins_edge_below_the_valence_band_top_eV": 0.75, "other_spins_edge_above_the_conduction_band_bottom_eV": 0.15, "top_and_bottom_have_opposite_spins": false}, "structure": {"cell": {"a": 8.423, "b": 3.649, "c": 13.388}, "sites": [["V", "4c", 0.1339, 0.25, 0.0393], ["Sb", "4c", 0.0236, 0.25, 0.6518], ["S", "4c", 0.0134, 0.25, 0.8862], ["S", "4c", 0.175, 0.25, 0.4904], ["S", "4c", 0.285, 0.25, 0.2016]], "relaxed_in": "r²SCAN+rVV10", "starting_structure": "a calculated one from the Alexandria database"}, "ground_state": {"method": "r²SCAN+rVV10", "program": "our DFT code", "energy_above_hull_meV_per_atom": 0, "magnetic_order": "ferromagnetic"}, "notes_on_the_results": {"notes": ["Part of Sb 5p lies far down, among the s bands, which pull its lower mark down to −13.4 eV, and can pull its centre too, which comes out at −5.27 eV, so neither is given as a value."]}, "run_times": {"this_property": ["Our DFT code, r²SCAN+rVV10 single point with density of states (20 atoms, 96 k-points, 525-point k-mesh for the density of states, spin-polarised): 1.7 min on 16 vCPUs (AMD EPYC)."]}}